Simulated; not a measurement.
{"formula": "Bi2Se3", "space_group": "R-3m", "property": "the elastic constants, and the bulk, shear and Young's moduli", "method": {"name": "small strains, starting from the crystal as relaxed in PBEsol", "program": "our DFT code", "run_in": "PBEsol", "as_run": ["Our DFT code strained the relaxed crystal, in PBEsol."], "by_quantity": ["bulk modulus: PBEsol, Hill's mean"], "in_general": "The cell is strained slightly along each independent direction, its atoms are relaxed, and the elastic constants are read from the stresses, in the ground state's own method and magnetic order. The moduli are Hill's means for a dense polycrystal at 0 K. They say how a perfect crystal gives at first, and nothing of when it yields or breaks. Our DFT code, VASP or ABINIT gives the forces and stresses, and our own scripts fit the constants to them. Outside our DFT code they also relax the atoms, and they correct VASP's stress for its cutoff."}, "notes": ["Our DFT code strained the relaxed crystal, in PBEsol."], "values": {"bulk_modulus_in_GPa": 31, "shear_modulus_in_GPa": 20, "Young's_modulus_in_GPa": 50}, "structure": {"cell": {"a": 4.129, "c": 28.721}, "sites": [["Bi", "6c", 0, 0, 0.4], ["Se", "3a", 0, 0, 0], ["Se", "6c", 0, 0, 0.2121]], "relaxed_in": "PBEsol", "starting_structure": "a measured one from the Crystallography Open Database"}, "notes_on_the_results": {"notes": ["Elastic constants in GPa (atoms relaxed under strains of about 1%, x along a and y in the plane of a and b): C₁₁ = 82.6, C₁₂ = 23.1, C₁₃ = 18.0, C₃₃ = 30.5, C₄₄ = 20.2, C₁₄ = −10.1.", "A polycrystal, by Hill's mean: bulk modulus 31.0 GPa, shear modulus 20.4 GPa, Young's modulus 50.3 GPa, Poisson's ratio 0.23."]}, "run_times": {"this_calculation": ["Our DFT code, PBEsol relaxation in a fixed cell for the elastic constants, 5 runs (5 atoms, 16×16×16 k-mesh): from 35 s (3 steps) to 3.9 min (5 steps) on 16 vCPUs (Intel Xeon), summing to 14 min.", "Our DFT code, PBEsol single point for the elastic constants (5 atoms, 16×16×16 k-mesh): 28 s on 4 vCPUs (Intel Xeon).", "Together these used 3.8 vCPU-hours."]}}